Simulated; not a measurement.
{"formula": "PdSnSe3", "space_group": "C2/m", "property": "Seebeck coefficient against doping and temperature", "of": {"carriers": "holes"}, "method": {"name": "Boltzmann equation at a constant relaxation time, on HSE06's bands with spin–orbit coupling, as our own script fitted them to its levels and r²SCAN's", "program": "The DFT code and BoltzTraP2 26.3.1", "known_error": "In our tests on 16 doped crystals with gaps under 1 eV in r²SCAN, it missed 66 measured coefficients by 20 μV/K in the median, and nine in ten by under 70."}, "notes": ["BoltzTraP2 interpolated the bands from 316 k-points that symmetry leaves distinct, and misses further points near the edges by about 2 meV.", "Each mass is that of one parabolic band with as many holes and the same conductivity or Seebeck coefficient.", "The values without an axis are for grains of all orientations side by side. In so low a symmetry the axes are the conductivity's principal ones, which are found anew at each doping and temperature.", "While one sign of carrier conducts, the coefficient depends on how the relaxation time changes with energy, and not on its length. The second set of values has scattering in proportion to the density of states, which in doped crystals missed measurements by more, nearly always falling short, and sometimes had the wrong sign.", "Doping only moves the Fermi level in the static crystal's bands, which is crude at 10²¹ per cm³. Phonon drag and polarons are left out, and whether the crystal can be so doped or so heated isn't calculated."], "caution": "Some of these results are doubtful; see the notes after them.", "structure": {"cell": {"a": 15.346, "b": 3.754, "c": 9.606, "beta": 107.01}, "sites": [["Pd", "4i", 0.1212, 0, 0.4732], ["Sn", "4i", 0.4132, 0, 0.1876], ["Se", "4i", 0.1328, 0, 0.9952], ["Se", "4i", 0.3135, 0, 0.3605], ["Se", "4i", 0.4131, 0, 0.701]], "relaxed_in": "r²SCAN+rVV10", "starting_structure": "a calculated one from the Alexandria database"}, "values": {"net_doping_per_cm3": [1e+18, 1e+19, 1e+20, 1e+21], "seebeck_coefficient_microvolt_per_K": {"300 K": [502, 305, 124, 47], "600 K": [596, 399, 211, 89], "900 K": [666, 469, 278, 129]}, "seebeck_coefficient_with_scattering_by_density_of_states_microvolt_per_K": {"300 K": [457, 262, 84, -3], "600 K": [532, 334, 142, 12], "900 K": [582, 386, 192, 41]}, "seebeck_coefficient_by_axis_microvolt_per_K": {"best conducting": {"300 K": [494, 298, 118, 29], "600 K": [580, 383, 194, 67], "900 K": [642, 444, 252, 105]}, "second": {"300 K": [512, 315, 128, 62], "600 K": [602, 405, 215, 117], "900 K": [666, 470, 317, 163]}, "third": {"300 K": [508, 312, 134, 54], "600 K": [621, 424, 239, 86], "900 K": [703, 507, 277, 118]}}, "conductivity_over_relaxation_time_1e18_per_ohm_m_s": {"300 K": [0.029, 0.29, 2.8, 18], "600 K": [0.025, 0.25, 2.4, 17], "900 K": [0.021, 0.21, 2.0, 16]}, "conductivity_over_relaxation_time_by_axis_1e18_per_ohm_m_s": {"best conducting": {"300 K": [0.045, 0.45, 4.2, 21], "600 K": [0.037, 0.37, 3.4, 19], "900 K": [0.028, 0.28, 2.6, 17]}, "second": {"300 K": [0.022, 0.22, 2.3, 18], "600 K": [0.021, 0.21, 2.0, 17], "900 K": [0.018, 0.18, 1.8, 17]}, "third": {"300 K": [0.018, 0.18, 1.8, 16], "600 K": [0.018, 0.18, 1.8, 15], "900 K": [0.018, 0.18, 1.7, 13]}}, "undoped_seebeck_coefficient_microvolt_per_K": {"900 K": -438}, "undoped_seebeck_coefficient_with_scattering_by_density_of_states_microvolt_per_K": {"900 K": -622}, "undoped_seebeck_coefficient_by_axis_microvolt_per_K": {"best conducting": {"900 K": -606}, "second": {"900 K": -500}, "third": {"900 K": 75}}, "undoped_conductivity_over_relaxation_time_1e18_per_ohm_m_s": {"900 K": 0.0011}, "undoped_conductivity_over_relaxation_time_by_axis_1e18_per_ohm_m_s": {"best conducting": {"900 K": 0.0013}, "second": {"900 K": 0.0013}, "third": {"900 K": 0.0006}}, "undoped_carriers_of_each_sign_per_cm3": {"900 K": 1.4e+16}, "fermi_level_below_the_valence_band_top_eV": {"300 K": [-0.09, -0.03, 0.06, 0.26], "600 K": [-0.23, -0.11, 0.02, 0.24], "900 K": [-0.41, -0.23, -0.04, 0.21]}, "conductivity_mass_in_electron_masses": {"300 K": [0.99, 0.99, 1.0, 1.5], "600 K": [1.1, 1.1, 1.2, 1.7], "900 K": [1.3, 1.3, 1.4, 1.8]}, "seebeck_mass_in_electron_masses": {"300 K": [1.1, 1.1, 1.0, 1.6], "600 K": [1.1, 1.1, 1.1, 1.6], "900 K": [1.3, 1.3, 1.3, 1.7]}, "highest_power_factor_over_relaxation_time_1e10_W_per_m_K2_s": {"300 K": 4.4, "600 K": 14, "900 K": 26}, "doping_at_that_power_factor_per_cm3": {"300 K": 7e+19, "600 K": 9e+20, "900 K": 1e+21}, "seebeck_coefficient_at_that_power_factor_microvolt_per_K": {"300 K": 148, "600 K": 93, "900 K": 129}, "with_a_coefficient_of_at_least_100_microvolt_per_K": {"highest_power_factor_over_relaxation_time_1e10_W_per_m_K2_s": {"600 K": 14}, "doping_at_that_power_factor_per_cm3": {"600 K": 7e+20}, "seebeck_coefficient_at_that_power_factor_microvolt_per_K": {"600 K": 100}}, "gap_of_these_bands_eV": 1.42}, "ground_state": {"method": "r²SCAN+rVV10", "program": "dft", "energy_above_hull_meV_per_atom": 46, "magnetic_order": "none"}, "notes_on_the_results": {"notes": ["The bands are r²SCAN's, corrected by a fit to HSE06's own levels at 51 k-points. Near the edges the fit misses a point that is left out of it by about 18 meV, on average.", "The bands have a gap of 1.42 eV, against a gap of 0.84 eV in r²SCAN with spin–orbit coupling.", "Within 0.3 eV of their top, the valence bands have maxima at the zone-boundary point k = (0, 0, 0.5) (one valley), at Γ (one valley, 0.20 eV lower) and at a point near k = (0.65, 0, −0.13) (2 valleys, 0.30 eV lower). Here k is in the reciprocal axes of the conventional cell. Near the valence band's top the fit misses one of HSE06's own levels by 54 meV, so a valley there may be only the fit's, and the holes' masses and coefficients may be well off. Valleys with a barrier of under 15 meV between them count as one.", "The undoped values hang on the gap, and the coefficient above all on the assumption that electrons and holes have the same relaxation time. At 900 K they hold only for a perfect crystal, since a real one's defects can outnumber so few carriers. At 300 and 600 K the gap is too wide for the sums to give them.", "The highest power factor is sought among the dopings of 10¹⁷ to 10²¹ per cm³ that give the coefficient the carriers' own sign, and leave the Fermi level within 0.5 eV of the gap. At 900 K it is still rising at one of those limits. At 600 K its coefficient is under 100 μV/K in size, so the carriers' own conduction of heat would leave a poor thermoelectric.", "The remaining notes are on the crystal's structure and ground state.", "At its size, the gap in r²SCAN+rVV10 is typically 20 to 40% too narrow, by our tests, and can be under half the real one."]}, "run_times": {"this_property": ["r²SCAN single point, 2 runs (10 atoms): 13 s (36 k-points) and 19 s (144 k-points) on 4 vCPUs (AMD EPYC).", "r²SCAN single point with band energies (10 atoms, 96 k-points, bands at 140 k-points): 14 s on 16 vCPUs (AMD EPYC).", "r²SCAN single point with band energies (10 atoms, 96 k-points, bands at 15 k-points): 21 s on 4 vCPUs (AMD EPYC).", "r²SCAN+SOC single point with band energies, 8 runs (10 atoms, 81 k-points): from 18 s (bands at 16 k-points) to 40 s (bands at 79 k-points) on 16 vCPUs (AMD EPYC), summing to 4.0 min.", "Gaussian-process model of a hybrid's correction to the bands, 4 runs: 1 s each on 4 vCPUs (Intel Xeon), summing to 4 s.", "HSE06+SOC single point with band energies, 6 runs (10 atoms, 25 k-points, light settings): from 61 s to 76 s (both of those: bands at 6 k-points) on 32 vCPUs (AMD EPYC), summing to 6.7 min.", "BoltzTraP2, band interpolation and Boltzmann transport (10 atoms, 10 bands, 316 irreducible k-points): 4 s on 4 vCPUs (Intel Xeon).", "BoltzTraP2, band interpolation and search for valleys (10 atoms, 10 bands, 316 irreducible k-points): 3 s on 4 vCPUs (Intel Xeon).", "Together these used 4.8 vCPU-hours."]}}